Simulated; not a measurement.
{"formula": "Pd12Cu3Zn", "space_group": "P4/mmm", "property": "relaxed structure and formation energy", "method": {"name": "r²SCAN", "program": "dft", "known_error": "On alloys and other crystals with few anions or none in our tests, it missed measured formation enthalpies by 0.05 eV per atom and volumes by 1.5% on average. Its competing phases and elements may have used any of our builds. Put on one zero, their energies agreed within 0.13 meV per atom in nine of ten, but about one magnetic run in fifty ended in another state."}, "notes": ["A learned potential took the relaxation's first steps, and DFT finished it. No distortion of lower symmetry was looked for, except any that an order of spins or orbitals brings, so the crystal may be unstable against one.", "The hull is built from a list of measured and predicted phases of these elements, in the same method. Most of those were relaxed by a learned potential and then loosely by DFT, which in a few left the potential's cell as it was.", "In our tests the cohesive energies of 22 transition metals missed by 0.4 eV per atom on average, and a compound carries its elements' errors in proportion.", "The states at the Fermi level are averaged over about 0.1 eV.", "A label such as Pd1 counts that element's sites, in the structure's order.", "The formation energy is relative to fcc Pd (ferromagnetic in r²SCAN, unlike the real metal; the moments lower that metal by about 10 meV per Pd atom), fcc Cu and hcp Zn.", "Our list of phases has no other structure of this formula, so none was compared."], "structure": {"cell": {"a": 3.85, "c": 15.35}, "sites": [["Pd", "1a", 0, 0, 0], ["Pd", "1b", 0, 0, 0.5], ["Pd", "2g", 0, 0, 0.2486], ["Pd", "4i", 0, 0.5, 0.1243], ["Pd", "4i", 0, 0.5, 0.3735], ["Cu", "1c", 0.5, 0.5, 0], ["Cu", "2h", 0.5, 0.5, 0.2491], ["Zn", "1d", 0.5, 0.5, 0.5]], "relaxed_in": "r²SCAN", "before_relaxation": {"source": "a calculated one from the Alexandria database", "space_group": "P4/mmm", "cell": {"a": 3.903, "c": 15.523}, "sites": [["Pd", "1a", 0, 0, 0], ["Pd", "1b", 0, 0, 0.5], ["Pd", "2g", 0, 0, 0.2488], ["Pd", "4i", 0, 0.5, 0.1244], ["Pd", "4i", 0, 0.5, 0.3737], ["Cu", "1c", 0.5, 0.5, 0], ["Cu", "2h", 0.5, 0.5, 0.2493], ["Zn", "1d", 0.5, 0.5, 0.5]]}}, "values": {"formation_energy_eV_per_atom": -0.129, "energy_above_hull_meV_per_atom": 14, "cohesive_energy_eV_per_atom": 4.03, "band_gap_eV": 0.0, "states_at_fermi_level_per_eV_per_atom": 0.98, "unenhanced_sommerfeld_coefficient_mJ_per_K2_per_mol_of_atoms": 2.32, "density_g_per_cm3": 11.19, "volume_Å3_per_atom": 14.22, "magnetic_order": "none", "dimensions_of_bonding": 3, "is_polar": false, "nearest_neighbours_Å": {"Pd–Cu": 2.71, "Pd–Pd": 2.71, "Pd–Zn": 2.72}, "neighbours": {"Pd1, Pd3 and Pd4": "8 Pd at 2.71 to 2.72 Å and 4 Cu at 2.71 to 2.72 Å [cuboctahedron]", "Pd2": "4 Zn at 2.72 Å and 8 Pd at 2.73 Å [cuboctahedron]", "Pd5": "2 Cu at 2.71 Å, 8 Pd (6 at 2.72 and 2 at 2.73 Å) and 2 Zn at 2.73 Å [cuboctahedron]", "Cu1 and Cu2": "12 Pd at 2.71 to 2.72 Å [cuboctahedron]", "Zn": "12 Pd (4 at 2.72 and 8 at 2.73 Å) [cuboctahedron]"}, "shortest_distances_of_other_pairs_Å": {"Cu–Cu": 3.82, "Zn–Zn": 3.85, "Cu–Zn": 3.85}, "lowest_mixture_of_other_formulas": [{"formula": "Pd4Cu3Zn", "space_group": "I4/mmm", "share_of_atoms": 0.5, "formation_energy_eV_per_atom": -0.286, "structure_is_from": "Alexandria"}, {"formula": "Pd", "share_of_atoms": 0.5}], "energy_above_that_mixture_meV_per_atom": 14}, "notes_on_the_results": {"notes": ["The relaxed crystal is itself among the listed phases, one from Alexandria.", "No lower state came from starting with parallel or opposed spins. The first, coarse run had moments, which died in the relaxation."]}, "run_times": {"relaxation_and_ground_state": ["The learned potential PET-MAD, first guess at the structure, which DFT may not use (16 atoms): 14 s on 4 vCPUs (AMD EPYC).", "r²SCAN single point, 13 runs (16 atoms): from 30 s (196 k-points, light settings) to 2.5 min (196 k-points, spin-polarised, light settings) on 4 vCPUs (Intel Xeon), summing to 17 min.", "r²SCAN single point, 2 runs (16 atoms): 29 s (864 k-points) and 69 s (196 k-points, spin-polarised, light settings) on 16 vCPUs (Intel Xeon).", "r²SCAN relaxation, 2 runs (16 atoms, 196 k-points, spin-polarised): 48 s (4 steps) and 53 s (5 steps) on 16 vCPUs (Intel Xeon).", "r²SCAN single point with band energies (16 atoms, 196 k-points, bands at 111 k-points): 33 s on 16 vCPUs (Intel Xeon).", "Together these used 2.2 vCPU-hours."]}}